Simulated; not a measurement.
{"formula": "NdAuIn", "space_group": "P-62m", "property": "Mössbauer parameters", "of": {"nucleus": "197Au"}, "method": {"name": "r²SCAN", "program": "our DFT code", "known_error": "Those of linear gold(I) were 11 to 38% too small, and those of square-planar gold(III) up to 1.9 mm/s off, most of all where the measured one is near zero."}, "notes": ["Spin–orbit coupling is left out, which can move the gradients at and beside Au and In. In our tests it moved some heavy elements' by next to nothing, and Bi's in Bi₂Se₃ by over half.", "The line was fitted to shifts from −1.47 to +2.45 mm/s, so one outside that range may be further off.", "The remaining notes are on the crystal's structure and ground state.", "Nd is calculated as trivalent, with its 4f electrons held in the core, so their moment and levels are left out. Its PAW file is pslibrary's, regenerated with an added f projector that was set by agreement with VASP.", "The ground state's values with spin–orbit coupling are our DFT code's without it, plus the changes that VASP finds in r²SCAN, since our DFT code can't add it with our PAW files that hold 4f electrons in the core."], "caution": "The crystal's structure or ground state is in some doubt; see the notes after the results.", "structure": {"cell": {"a": 7.803, "c": 4.15}, "sites": [["Nd", "3f", 0.4094, 0, 0], ["Au", "1a", 0, 0, 0], ["Au", "2d", "1/3", "2/3", 0.5], ["In", "3g", 0.7478, 0, 0.5]], "relaxed_in": "r²SCAN", "starting_structure": "a measured one from the Crystallography Open Database"}, "values": {"sites": {"Au1": {"isomer_shift_mm_per_s": null, "quadrupole_splitting_mm_per_s": 0.58, "Vzz_1e21_V_per_m2": 5.44, "asymmetry": 0, "Vzz_axis": "along c"}, "Au2": {"isomer_shift_mm_per_s": null, "quadrupole_splitting_mm_per_s": 2.64, "Vzz_1e21_V_per_m2": 24.9, "asymmetry": 0, "Vzz_axis": "along c"}}}, "ground_state": {"method": "r²SCAN", "program": "our DFT code", "energy_above_hull_meV_per_atom": 0, "magnetic_order_without_4f_moments": "none"}, "notes_on_the_results": {"notes": ["The parameters are for atoms at rest. Velocities are for the γ ray of 77.3 keV. The splitting has the sign of eQVzz, for the ground level's tabulated quadrupole moment Q of +547 mb (Stone, IAEA, INDC(NDS)-0833, 2021). A site's number counts its element's sites in the structure's order.", "At Au1 the isomer shift comes out as +4.12 mm/s.", "At Au2 the isomer shift comes out as +5.35 mm/s.", "By Löwdin's projections in our DFT code, Au1's d orbitals hold 9.56 electrons, and dxy + dx²−y² − (dxz + dyz)/2 − dz² is +0.02, with z along the axis of Vzz; Au2's d orbitals hold 9.57 electrons, and dxy + dx²−y² − (dxz + dyz)/2 − dz² is 0.00, with z along the axis of Vzz. These counts move charge from anions to cations, so they compare only between sites with like neighbours, and to about 0.03 electron. A positive imbalance makes Vzz more positive, but uneven p orbitals, which aren't counted, often outweigh it.", "The isomer shift is against a source in Pt, from the density at the nucleus by a straight line that is fitted to the measured shifts of 12 sites. It misses those by nearly a fifth of their range, so the shift isn't given as a value. Any hyperfine field from the 4f moments of Nd is left out.", "The remaining notes are on the crystal's structure and ground state.", "Learned potentials relaxed some other structures of this formula and put them higher, and DFT didn't calculate them, so one may still be lower."]}, "run_times": {"this_property": ["Our DFT code, r²SCAN single point with electric field gradients (9 atoms, 2,420 k-points): 2.8 min on 4 vCPUs (Intel Xeon).", "Our DFT code, r²SCAN single point with electric field gradients on a coarser k-mesh as a check (9 atoms, 960 k-points): 1.7 min on 4 vCPUs (Intel Xeon).", "Our DFT code, r²SCAN single point (9 atoms, 588 k-points): 40 s on 4 vCPUs (AMD EPYC).", "Together these used 21 vCPU-minutes."]}}